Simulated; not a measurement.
{"formula": "C8H2Br4S2", "space_group": "C2/c", "property": "refractive index and optical absorption", "method": {"name": "r²SCAN+rVV10 by independent particles, moved to HSE06's gap, without excitons, local fields, phonons or spin–orbit coupling", "program": "dft", "known_error": "In our tests on three crystals of molecules or rare-gas atoms the refractive index was 6 to 9% too high, partly because their relaxed cells are denser than the measured ones."}, "notes": ["Local fields, which are strong in a molecule or a molecular ion, would lower the index most along its bonds, and can halve the birefringence.", "The onsets rest on HSE06's gap, which is too narrow in such crystals, and leave out excitons, which lower a real edge and so take back much of that error, or reverse it. In our two tests, that gap lay 0.3 and 0.4 eV above the measured edge of absorption.", "The remaining notes are on the crystal's structure and ground state.", "In a crystal of molecules, the gap in r²SCAN+rVV10 was typically 35 to 45% narrower than by G₀W₀ in our tests."], "structure": {"cell": {"a": 16.839, "b": 3.904, "c": 18.753, "beta": 116.13}, "sites": [["C", "8f", 0.0298, 0.0882, 0.2918], ["C", "8f", 0.096, 0.1581, 0.4384], ["C", "8f", 0.1171, 0.0127, 0.8312], ["C", "8f", 0.1555, 0.0242, 0.4146], ["H", "8f", 0.2229, 0.0443, 0.9538], ["S", "8f", 0.0048, 0.2406, 0.1393], ["Br", "8f", 0.1156, 0.2465, 0.5426], ["Br", "8f", 0.1836, 0.2001, 0.7818]], "relaxed_in": "r²SCAN+rVV10", "starting_structure": "a measured one from the Crystallography Open Database"}, "values": {"refractive_index_at_long_wavelengths": 2.01, "electronic_permittivity": 4.05, "refractive_index_at_589_nm": 2.11, "refractive_index_at_589_nm_by_polarisation": {"along b": 1.77, "at 9° from a": 2.14, "nearly perpendicular to the ab plane": 2.37}, "birefringence_at_long_wavelengths": 0.486, "birefringence_at_589_nm": 0.597, "abbe_number": 13, "onset_of_direct_absorption_at_1_per_μm_eV": 3.44, "onset_above_band_gap_eV": 0.15, "onset_of_direct_absorption_at_10_per_μm_eV": 3.46, "direct_absorption_at_589_nm_per_μm": 0, "efficiency_of_an_ideal_solar_cell_0.5_μm_thick_by_direct_absorption_percent": 1.4}, "ground_state": {"method": "r²SCAN+rVV10", "program": "dft", "energy_above_hull_meV_per_atom": 274, "magnetic_order": "none"}, "notes_on_the_results": {"notes": ["Every transition is moved up by 0.67 eV, which makes the least direct gap 3.44 eV, as in HSE06. The band gap in HSE06 is 3.29 eV, and without phonons nothing is absorbed between the two.", "The transition across r²SCAN+rVV10's least direct gap, at Γ, is forbidden or nearly so: its Kane energy 2|p|²/m is under 0.01 eV. The first transition at that point whose mean Kane energy is 1 eV or more lies 0.03 eV higher. But absorption is strong just above that gap, so the transition across the least direct gap doesn't describe the edge.", "Some polarisation reaches 1 per μm at 3.44 eV, and at 4.35 eV all of them do, a spread of 0.90 eV. The first polarisation lies perpendicular to the ab plane and the last nearly perpendicular to the bc plane, 53° apart.", "Up to 10 eV, the mean ε₂, smoothed by 0.1 eV, has peaks of 4.5 at 3.7 eV, 3.3 at 4.7 eV, 3.3 at 5.7 eV and 3.3 at 8.3 eV."]}, "run_times": {"this_property": ["HSE06 single point with band energies (32 atoms, 24 k-points, bands at 5 k-points): 25 s on 32 vCPUs (AMD EPYC).", "r²SCAN+rVV10 single point with independent-particle optics (32 atoms, 40 k-points, 20-point k-mesh for the optics, 185 bands, k·p interpolation between the k-points): 26 s on 16 vCPUs (AMD EPYC).", "r²SCAN+rVV10 single point with independent-particle optics (32 atoms, 40 k-points, 1 k-point for the optics, 55 empty bands): 21 s on 16 vCPUs (AMD EPYC).", "Together these used 26 vCPU-minutes."]}}